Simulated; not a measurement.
{"formula": "Y2FeNiSi4", "space_group": "Amm2", "property": "relaxed structure and formation energy", "method": {"name": "r²SCAN", "program": "dft", "known_error": "On magnetic metals in our tests, it missed measured formation enthalpies by 0.08 eV per atom and volumes by 2% on average. Its competing phases and elements may have used any of our builds. Put on one zero, their energies agreed within 0.13 meV per atom in nine of ten, but about one magnetic run in fifty ended in another state."}, "notes": ["A learned potential took the relaxation's first steps, and DFT finished it. No distortion of lower symmetry was looked for, except any that an order of spins or orbitals brings, so the crystal may be unstable against one.", "The hull is built from a list of measured and predicted phases of these elements, in the same method. Most of those were relaxed by a learned potential and then loosely by DFT, which in a few left the potential's cell as it was.", "In our tests the cohesive energies of 22 transition metals missed by 0.4 eV per atom on average, and a compound carries its elements' errors in proportion.", "The states at the Fermi level are averaged over about 0.1 eV.", "A label such as Y1 counts that element's sites, in the structure's order.", "Our list of phases has no other structure of this formula, so none was compared.", "r²SCAN puts the magnetic metals Cr, Fe and Co too low in energy beside many of their compounds, so one that has been made can seem unstable, most of all where that element is among its competing phases. In our tests, the formation energies of CoSb, Co₂P, Zr₂Co, HfCo₂, FeGe, FeSi and Cr₃Si lay about 0.1 to 0.2 eV per atom above measured ones, but those of Pt's alloys with Cr or Fe (CrPt₃, FePt, FePt₃ and Fe₃Pt) lay about as far below.", "r²SCAN can give a metal moments that are too large, or that the real one lacks, and can choose the wrong order."], "values": {"formation_energy_eV_per_atom": -0.7, "energy_above_hull_meV_per_atom": 51, "cohesive_energy_eV_per_atom": 5.23, "band_gap_eV": 0.0, "states_at_fermi_level_per_eV_per_atom": 0.42, "unenhanced_sommerfeld_coefficient_mJ_per_K2_per_mol_of_atoms": 0.98, "density_g_per_cm3": 5.12, "volume_Å3_per_atom": 16.42, "magnetic_order": "antiferromagnetic", "kind_of_order_is_decided_in_this_method": true, "net_moment_μB_per_formula_unit": 0.0, "dimensions_of_bonding": 3, "is_polar": true, "nearest_neighbours_Å": {"Ni–Si": 2.23, "Fe–Si": 2.28, "Y–Si": 3.01}, "neighbours": {"Y1": "10 Si at 3.03 to 3.16 Å and 4 Ni at 3.06 Å", "Y2": "10 Si at 3.01 to 3.15 Å and 4 Fe at 3.10 Å", "Fe": "5 Si (1 at 2.28, 2 at 2.29 and 2 at 2.32 Å) and 4 Y at 3.10 Å", "Ni": "5 Si (1 at 2.23, 2 at 2.31 and 2 at 2.34 Å) and 4 Y at 3.06 Å", "Si1 and Si4": "2 Ni at 2.31 to 2.34 Å, 2 Fe at 2.29 to 2.32 Å, 4 Si at 2.83 Å and 4 Y at 3.06 to 3.15 Å", "Si2": "1 Fe at 2.28 Å, 2 Si at 2.41 Å and 6 Y (4 at 3.01 and 2 at 3.16 Å)", "Si3": "1 Ni at 2.23 Å, 2 Si at 2.41 Å and 6 Y (4 at 3.03 and 2 at 3.12 Å)"}, "shortest_distances_of_other_pairs_Å": {"Fe–Ni": 3.66, "Y–Y": 3.97, "Fe–Fe": 3.97, "Ni–Ni": 3.97}, "lowest_mixture_of_other_formulas": [{"formula": "Y2NiSi3", "space_group": "P6/mmm", "share_of_atoms": 0.5, "formation_energy_eV_per_atom": -0.901, "structure_is_by_analogy": true}, {"formula": "YFe2Si2", "space_group": "I4/mmm", "share_of_atoms": 0.208, "formation_energy_eV_per_atom": -0.578, "structure_is_from": "the Materials Project"}, {"formula": "YNiSi2", "space_group": "Cmcm", "share_of_atoms": 0.167, "formation_energy_eV_per_atom": -0.872, "structure_is_from": "the Materials Project"}, {"formula": "FeSi2", "space_group": "Cmce", "share_of_atoms": 0.125, "formation_energy_eV_per_atom": -0.284, "structure_is_from": "the Materials Project"}], "energy_above_that_mixture_meV_per_atom": 51}, "structure": {"cell": {"a": 3.966, "b": 4.044, "c": 16.376}, "sites": [["Y", "2a", 0, 0, 0], ["Y", "2b", 0.5, 0, 0.2104], ["Fe", "2a", 0, 0, 0.7876], ["Ni", "2b", 0.5, 0, 0.4293], ["Si", "2a", 0, 0, 0.3569], ["Si", "2a", 0, 0, 0.6485], ["Si", "2b", 0.5, 0, 0.5655], ["Si", "2b", 0.5, 0, 0.858]], "relaxed_in": "r²SCAN", "before_relaxation": {"source": "a calculated one from the Open Quantum Materials Database", "space_group": "Amm2", "cell": {"a": 3.986, "b": 4.031, "c": 16.329}, "sites": [["Y", "2a", 0, 0, 0], ["Y", "2b", 0.5, 0, 0.2133], ["Fe", "2a", 0, 0, 0.7874], ["Ni", "2b", 0.5, 0, 0.43], ["Si", "2a", 0, 0, 0.3561], ["Si", "2a", 0, 0, 0.6507], ["Si", "2b", 0.5, 0, 0.5665], ["Si", "2b", 0.5, 0, 0.8555]]}}, "notes_on_the_results": {"notes": ["The formation energy is relative to hcp Y (ferromagnetic in r²SCAN, unlike the real metal; the moments lower that metal by about 40 meV per Y atom), ferromagnetic bcc Fe, ferromagnetic fcc Ni and diamond Si."]}, "run_times": {"relaxation_and_ground_state": ["The learned potential PET-OMat, first guess at the structure, which DFT may not use (8 atoms): 8 s on 4 vCPUs (AMD EPYC).", "r²SCAN single point, 8 runs (8 atoms): from 11 s (320 k-points, light settings) to 31 s (384 k-points, spin-polarised, light settings) on 4 vCPUs (AMD EPYC), summing to 3.0 min.", "r²SCAN single point, 12 runs (spin-polarised): from 11 s (16 atoms, 160 k-points, light settings) to 1.7 min (32 atoms, 192 k-points) on 16 vCPUs (AMD EPYC), summing to 6.0 min.", "r²SCAN relaxation, 3 runs (spin-polarised): from 26 s (8 atoms, 270 k-points, 6 steps) to 60 s (32 atoms, 80 k-points, 6 steps) on 16 vCPUs (AMD EPYC), summing to 1.9 min.", "r²SCAN single point with band energies (16 atoms, 384 k-points, bands at 158 k-points, spin-polarised): 69 s on 16 vCPUs (AMD EPYC).", "Together these used 2.6 vCPU-hours."]}}